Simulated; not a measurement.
{"formula": "Cu2FeGeS4", "space_group": "Pmn2_1", "property": "relaxed structure and formation energy", "method": {"name": "r²SCAN", "program": "dft", "known_error": "On compounds other than oxides and halides in our tests, it missed measured formation enthalpies by 0.06 eV per atom and volumes by 1.6% on average. Its competing phases and elements may have used any of our builds. Put on one zero, their energies agreed within 0.13 meV per atom in nine of ten, but about one magnetic run in fifty ended in another state."}, "notes": ["A learned potential took the relaxation's first steps, and DFT finished it. No distortion of lower symmetry was looked for, except any that an order of spins or orbitals brings, so the crystal may be unstable against one.", "The hull is built from a list of measured and predicted phases of these elements, in the same method. Most of those were relaxed by a learned potential and then loosely by DFT, which in a few left the potential's cell as it was.", "In our tests the cohesive energies of 22 transition metals missed by 0.4 eV per atom on average, and a compound carries its elements' errors in proportion.", "A label such as S1 counts that element's sites, in the structure's order.", "Its gap is called direct or indirect in the zone of the magnetic cell, which is twice as large as the crystal's primitive cell and folds its bands.", "r²SCAN can choose the wrong magnetic order, or give one to a crystal that really has none."], "caution": "Some of these results are doubtful; see the notes after them.", "values": {"formation_energy_eV_per_atom": -0.462, "energy_above_hull_meV_per_atom": 9, "cohesive_energy_eV_per_atom": 3.98, "band_gap_eV": 0.87, "gap_is_direct": false, "least_direct_gap_eV": 0.89, "density_g_per_cm3": 4.31, "volume_Å3_per_atom": 18.47, "magnetic_order": "antiferromagnetic", "kind_of_order_is_decided_in_this_method": true, "net_moment_μB_per_formula_unit": 0.0, "dimensions_of_bonding": 3, "is_polar": true, "nearest_neighbours_Å": {"Ge–S": 2.25, "Cu–S": 2.28, "Fe–S": 2.3}, "neighbours": {"Cu": "4 S (1 at 2.28, 2 at 2.29 and 1 at 2.30 Å) [CuS₄ tetrahedron]", "Fe": "4 S (1 at 2.30 and 3 at 2.33 Å) [FeS₄ tetrahedron]", "Ge": "4 S (1 at 2.25 and 3 at 2.26 Å) [GeS₄ tetrahedron]", "S1": "1 Ge at 2.25 Å, 2 Cu at 2.29 Å and 1 Fe at 2.33 Å", "S2": "1 Ge at 2.26 Å, 2 Cu at 2.29 Å and 1 Fe at 2.30 Å", "S3": "1 Ge at 2.26 Å, 2 Cu at 2.28 and 2.30 Å and 1 Fe at 2.33 Å"}, "shortest_distances_of_other_pairs_Å": {"Cu–Fe": 3.66, "Cu–Ge": 3.69, "Cu–Cu": 3.72, "Fe–Ge": 3.73}, "lowest_mixture_of_other_formulas": [{"formula": "CuFeS2", "space_group": "I-42d", "share_of_atoms": 0.5, "formation_energy_eV_per_atom": -0.539, "structure_is_from": "the Materials Project"}, {"formula": "Cu5Ge2S7", "space_group": "C2", "share_of_atoms": 0.35, "formation_energy_eV_per_atom": -0.427, "structure_is_by_analogy": true}, {"formula": "GeS2", "space_group": "P2_1/c", "share_of_atoms": 0.113, "formation_energy_eV_per_atom": -0.402, "structure_is_from": "the Materials Project"}, {"formula": "Ge", "share_of_atoms": 0.037}], "energy_above_that_mixture_meV_per_atom": 3}, "measured": ["Measured on Cu2FeGeS4 (tetragonal, I-42m): density 4.26 g/cm³ (X-ray density).", "Measured on FeCu2GeS4 (I-42m): volume 18.63 Å³/atom (diffraction)."], "structure": {"cell": {"a": 7.473, "b": 6.416, "c": 6.164}, "sites": [["Cu", "4b", 0.2492, 0.1719, 0], ["Fe", "2a", 0, 0.3385, 0.4906], ["Ge", "2a", 0, 0.6688, 0.993], ["S", "2a", 0, 0.3386, 0.8689], ["S", "2a", 0, 0.6736, 0.3602], ["S", "4b", 0.2541, 0.1636, 0.37]], "relaxed_in": "r²SCAN", "before_relaxation": {"source": "a calculated one from the Open Quantum Materials Database", "space_group": "Pmn2_1", "cell": {"a": 7.485, "b": 6.464, "c": 6.189}, "sites": [["Cu", "4b", 0.2478, 0.1723, 0], ["Fe", "2a", 0, 0.3408, 0.4915], ["Ge", "2a", 0, 0.6702, 0.9931], ["S", "2a", 0, 0.3386, 0.8642], ["S", "2a", 0, 0.6705, 0.365], ["S", "4b", 0.2483, 0.1635, 0.3716]]}}, "notes_on_the_results": {"notes": ["Through its 4 S, Cu shares corners with 4 Cu (Cu–S–Cu 108 to 112°), 4 Fe and 4 Ge. Through its 4 S, Fe shares corners with 8 Cu and 4 Ge. Through its 4 S, Ge shares corners with 8 Cu and 4 Fe.", "The formation energy is relative to fcc Cu, ferromagnetic bcc Fe, diamond Ge and orthorhombic S₈.", "The crystal lies 9 meV per atom above another structure of this formula, a measured one (COD 9012061) in space group I-42m. That structure has a formation energy of −0.471 eV per atom and 18.4 Å³ per atom, and is listed with 8 atoms in its primitive cell. On its own mesh of k-points, that structure's gap is 0.8 eV in r²SCAN (a full calculation may find another magnetic order, and a gap that differs by about 1 eV).", "Without a U, the gap in r²SCAN of a compound with moments on an open d shell can be several times too narrow."]}, "run_times": {"relaxation_and_ground_state": ["The learned potential PET-OMat, first guess at the structure, which DFT may not use (16 atoms): 10 s on 4 vCPUs (AMD EPYC).", "r²SCAN single point, 5 runs (16 atoms): from 20 s (72 k-points, light settings) to 42 s (72 k-points, spin-polarised, light settings) on 4 vCPUs, summing to 2.7 min.", "r²SCAN single point, 13 runs (spin-polarised): from 12 s (16 atoms, 72 k-points, light settings) to 46 s (32 atoms, 75 k-points) on 16 vCPUs, summing to 5.3 min.", "r²SCAN relaxation (16 atoms, 72 k-points, spin-polarised, 5 steps): 23 s on 16 vCPUs (AMD EPYC).", "r²SCAN single point with band energies, 3 runs (32 atoms, 75 k-points, spin-polarised): from 54 s (bands at 15 k-points) to 2.1 min (bands at 70 k-points) on 16 vCPUs (AMD EPYC), summing to 4.4 min.", "Together these used 2.9 vCPU-hours."]}}